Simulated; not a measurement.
{"formula": "AgMgInF6", "space_group": "P4_2nm", "property": "self-trapping of a carrier as a small polaron", "of": {"carrier": "electron"}, "method": {"name": "r²SCAN supercell at one k-point, searched from several distortions in PBEsol, with the carrier's self-interaction avoided by taking its energy from an orbital of the distorted, neutral cell and its forces from a run with a twentieth of it, and corrected for the cell's size", "program": "VASP 6.6.1, with our DFT code for the permittivities, and pydefect 0.10.1 for the correction", "known_error": "In 34 cases in oxides and halides, of which only three were free holes, it agreed with measurement on whether a carrier traps itself."}, "notes": ["A starting distortion around a single atom was calculated for In and Ag, and for no other element.", "The remaining notes are on the crystal's structure and ground state.", "r²SCAN puts Cu's and Ag's filled d levels too high, so such a compound's gap is typically 1 to 2 eV too narrow, and can close."], "structure": {"cell": {"a": 5.036, "c": 9.84}, "sites": [["Ag", "2a", 0, 0, 0], ["Mg", "2a", 0, 0, 0.3309], ["In", "2a", 0, 0, 0.6697], ["F", "4c", 0.1721, 0.1721, 0.4954], ["F", "4c", 0.2102, 0.2102, 0.1954], ["F", "4c", 0.2222, 0.2222, 0.8083]], "relaxed_in": "r²SCAN", "starting_structure": "a calculated one from the Alexandria database"}, "values": {"trapping_energy_eV": 0.0}, "ground_state": {"method": "r²SCAN", "program": "our DFT code", "energy_above_hull_meV_per_atom": 39, "magnetic_order": "none"}, "notes_on_the_results": {"notes": ["The supercell has 72 atoms, and its images lie 10.1 Å apart. In that cell, at one mean-value k-point, away from Γ, VASP relaxed two starting distortions with PBEsol, and then with r²SCAN the lowest that stayed localised and the likeliest that didn't. In r²SCAN, at that k-point, the undistorted cell's lowest empty orbital is 37% on In, 36% on F and 24% on Ag, counting only what lies within spheres about the atoms, which would miss much of it if it is s-like. The electron's level is the energy of the lowest empty orbital of the distorted, neutral cell.", "A localised electron is only metastable, and costs 0.05 eV more than a free one at the conduction-band bottom. So the trapping energy is given as 0, though that cost is within this method's error. Its level lies 1.18 eV below that edge, and the distortion costs 1.23 eV.", "45% of its orbital is on one In. The In's 6 bonds to F, of 2.08 to 2.11 Å, lengthen by between 0.10 and 0.14 Å.", "These energies already include pydefect's correction for the cell's small size, mostly for the ions' polarisation beyond it. It lowers the electron's energy by 0.48 eV and deepens its level by 0.96 eV, but those parts depend on the supercell, and only the totals belong to the crystal. The correction uses a high-frequency permittivity of 2.3 to 2.4 by axis, and a static permittivity of 5.4 to 6.4 by axis."]}, "run_times": {"this_property": ["Our DFT code, r²SCAN single point (18 atoms, 75 k-points): 11 s on 4 vCPUs (AMD EPYC).", "Our DFT code, r²SCAN DFPT Γ-point phonons, permittivity and Born charges with their ground state (18 atoms, 64 k-points, further k-points of its own for the field's response): 54 s on 16 vCPUs (AMD EPYC).", "pydefect, finite-size charge corrections, 3 runs: 3 to 5 s each on 4 vCPUs (AMD EPYC), summing to 13 s."]}}